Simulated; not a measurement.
{"formula": "CsFeUSe3", "space_group": "Cmcm", "property": "magnetic ground state among collinear orders", "method": {"name": "r²SCAN+rVV10", "program": "dft", "known_error": "On compounds of Ce, Yb and the actinides in our tests, it told rightly whether a magnet has a net moment or is an antiferromagnet in 29 of 41, and gave moments to 30 of 43 that have no magnetic order. Its competing phases and elements may have used any of our builds. Put on one zero, their energies agreed within 0.13 meV per atom in nine of ten, but about one magnetic run in fifty ended in another state."}, "notes": ["The moments are spins alone, and a site's is that within a sphere whose radius is about 0.4 of its atom's shortest bond.", "A label such as Se1 counts that element's sites, in the structure's order.", "The values with spin–orbit coupling rest on a further run, with no atom moved and the spins started along c. All the others leave it out. A small change in an actinide's spin doesn't show that the coupling matters little.", "A partly filled 5f shell has several states in r²SCAN, and a calculation can end in one that is up to 0.1 eV per atom above the lowest, with another gap and another ranking of the magnetic orders.", "The moments on uranium are the spins alone, without the orbital moment, which opposes the spin and is usually as large or larger. The real moments on uranium, and their order, may be quite different, or they may vanish.", "The fillings of the 5f orbitals in these states weren't compared, so some of the difference between them may not be a coupling of the spins.", "Without a U, r²SCAN+rVV10 can turn an insulating sulfide or selenide with moments into a metal, as r²SCAN did GaV₄S₈ in our tests, though most such metals had no gap in HSE06 either.", "r²SCAN+rVV10 can give a metal moments that are too large, or that the real one lacks, and can choose the wrong order."], "caution": "Some of these results are doubtful; see the notes after them.", "structure": {"cell": {"a": 4.136, "b": 16.021, "c": 10.602}, "sites": [["Cs", "4c", 0, 0.2571, 0.25], ["Fe", "4c", 0, 0.5269, 0.25], ["U", "4a", 0, 0, 0], ["Se", "4c", 0, 0.9368, 0.25], ["Se", "8f", 0, 0.3831, 0.5629]], "relaxed_in": "r²SCAN+rVV10", "starting_structure": "a calculated one from the Alexandria database"}, "values": {"magnetic_order": "ferrimagnetic", "kind_of_order_is_decided_in_this_method": false, "net_moment_μB_per_formula_unit": 1.0, "magnetisation_T": 0.066, "site_moments_μB": {"Fe": 3.06, "U": -2.18, "Se1": 0.07, "Se2": 0.07}, "spin_polarisation_at_fermi_level_percent": -100, "whole_band_gap_of_the_insulating_spin_eV": 2.44, "with_spin_orbit": {"sizes_of_spin_moments_μB": {"Fe": 3.03, "U": 2.02}, "net_spin_moment_μB_per_formula_unit": 1.1}, "without_it_on_the_same_k_points": {"sizes_of_spin_moments_μB": {"Fe": 3.06, "U": 2.18}, "net_spin_moment_μB_per_formula_unit": 1.0}, "list_of_orders": [{"order": "spins opposed in all of the Fe–U pairs at 3.40 Å, none of the U–U pairs at 5.33 Å, none of the Fe–Fe pairs at 5.40 Å and none of the Fe–U pairs at 7.98 Å", "energy_meV_per_magnetic_atom": -82}, {"order": "the ground state's order (spins opposed in all of the Fe–U pairs at 3.40 Å, none of the U–U pairs at 5.33 Å, none of the Fe–Fe pairs at 5.40 Å and all of the Fe–U pairs at 7.98 Å)", "energy_meV_per_magnetic_atom": -82}, {"order": "spins opposed in half of the Fe–U pairs at 3.40 Å, all of the U–U pairs at 5.33 Å, none of the Fe–Fe pairs at 5.40 Å and half of the Fe–U pairs at 7.98 Å", "energy_meV_per_magnetic_atom": -55}, {"order": "parallel spins", "energy_meV_per_magnetic_atom": 0}]}, "ground_state": {"method": "r²SCAN+rVV10", "program": "dft", "energy_above_hull_meV_per_atom": 0}, "notes_on_the_results": {"notes": ["By their coarse meshes of k-points, the list's energies can be several meV off.", "The polarisation is averaged over about 0.1 eV, and is negative since it favours the minority spin.", "The magnetic order is undecided, since the lowest states are too close to rank with confidence. One of them has opposed spins and no net moment, and the values are for another. Spins are opposed in all of the Fe–U pairs at 3.39 Å and in none of the Fe–Fe pairs at 4.14 Å.", "This is the lowest state found from 11 collinear starts. The list's distances and energies, per Fe or U atom, are from rougher runs with fewer k-points, on the structure relaxed from parallel spins. With the two compared states relaxed and with the full k-points, this state lies 122 meV per Fe or U atom below parallel spins. The list leaves out further states, from −53 up.", "It is a half-metal, with its gap in the majority spin. r²SCAN puts the filled 5f levels of uranium too high and the empty ones too low, which can close a gap, and then makes its magnetic order and spin polarisation unreliable."]}}